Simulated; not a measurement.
{"formula": "In3GaTe4", "space_group": "I-42m", "property": "Bader charges", "method": {"name": "r²SCAN+rVV10, with Bader's analysis of the density", "program": "our DFT code", "known_error": "In our tests on over 100 crystals, our DFT code's and VASP's mean charges of an element differed by 0.01 e in the median, and by about 0.3 e at most, in perchlorates, where our DFT code's match a calculation with all the electrons."}, "notes": ["Sites are numbered by element in the order of the structure's list, and are given only where an element's atoms differ by 0.05 e or more.", "A Bader charge is not an oxidation state: in a salt it's usually smaller, and in an alloy it also counts how the atoms share the space.", "Our own script averages the atoms' charges, and gives any maximum of the density on a bond between two like atoms of a non-metal or metalloid to those atoms.", "Electrons between the atoms, as in an electride, count as an atom's unless the density has a maximum there.", "The values leave out spin–orbit coupling."], "caution": "The crystal's structure or ground state is in some doubt; see the notes after the results.", "structure": {"cell": {"a": 8.437, "c": 6.965}, "sites": [["In", "2a", 0, 0, 0], ["In", "4c", 0, 0.5, 0], ["Ga", "2b", 0, 0, 0.5], ["Te", "8i", 0.1767, 0.1767, 0.2673]], "relaxed_in": "r²SCAN+rVV10", "starting_structure": "a calculated one from the Materials Project"}, "values": {"mean_charges_e": {"In": 0.63, "Ga": 0.68, "Te": -0.64}, "charges_of_unlike_sites_e": {"In1": 0.81, "In2": 0.54}, "mean_basin_volumes_Å3": {"In": 25.6, "Ga": 17.0, "Te": 38.5}}, "ground_state": {"method": "r²SCAN+rVV10", "program": "our DFT code", "energy_above_hull_meV_per_atom": 76, "magnetic_order": "none"}, "notes_on_the_results": {"notes": ["The remaining notes are on the crystal's structure and ground state.", "The ground state's bands, in r²SCAN+rVV10, touch or overlap only slightly, and that functional can close a real gap."]}, "run_times": {"this_property": ["Our DFT code, r²SCAN+rVV10 single point with Bader charges (8 atoms, 7×7×7 k-mesh): 33 s on 4 vCPUs (AMD EPYC)."]}}